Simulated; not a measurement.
{"formula": "Sc4Co3Ag", "space_group": "P4/mmm", "property": "magnetic moments under pressure", "method": {"name": "r²SCAN, from cells of slightly less and more volume with the shape and atoms relaxed, at 0 K", "program": "dft", "known_error": "In our tests of r²SCAN on three strongly magnetic metals, the net moment's fall with pressure was within 12% of the measured one in two of them, but three times too small in YFe₂, and in 29 crystals whose d ln m/d ln V was 1 or more, another meta-GGA found no magnetic order in half, and typically differed by a factor of two in the rest."}, "notes": ["The remaining notes are on the crystal's structure and ground state.", "r²SCAN puts the magnetic metals Cr, Fe and Co too low in energy beside many of their compounds, so one that has been made can seem unstable, most of all where that element is among its competing phases.", "r²SCAN can give a metal moments that are too large, or that the real one lacks, and can choose the wrong order."], "values": {"log_moment_slope_with_log_volume": 1.64, "hydrostatic_bulk_modulus_GPa": 93.9}, "structure": {"cell": {"a": 3.163, "c": 13.334}, "sites": [["Sc", "2g", 0, 0, 0.1167], ["Sc", "2g", 0, 0, 0.3496], ["Co", "1c", 0.5, 0.5, 0], ["Co", "2h", 0.5, 0.5, 0.239], ["Ag", "1d", 0.5, 0.5, 0.5]], "relaxed_in": "r²SCAN", "starting_structure": "a guess, made by putting other elements into another crystal's structure, and relaxing or resizing it with learned potentials"}, "ground_state": {"method": "r²SCAN", "program": "dft", "energy_above_hull_meV_per_atom": 1, "magnetic_order": "antiferromagnetic"}, "notes_on_the_results": {"notes": ["With 2% less and more volume (steps of 0.02 in ln V), and the shape and atoms relaxed, in the same magnetic order, the pressure changes by +1.96 and −1.79 GPa, which is a bulk modulus of 93.9 GPa. Each 1% of volume changes a by 0.32% and c by 0.36%.", "The integral of the spin density's size, which is 0.84 μB per atom, changes by −3.33% when squeezed and by +3.22% when stretched, so d ln m/d ln V is 1.64."]}, "run_times": {"this_property": ["r²SCAN relaxation in a fixed cell, 5 runs (16 atoms, 324 k-points, spin-polarised): from 31 s (2 steps) to 49 s (4 steps) on 16 vCPUs, summing to 3.4 min."]}}